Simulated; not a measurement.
{"material": "Au2PbP2", "space_group": "Cmcm (63)", "method": "Plane-wave PAW DFT in our DFT code, on a perfect, fully ordered crystal, which may really be disordered, or stable only at another pressure or temperature. The main method, r²SCAN, relaxed it at 0 K within its space group, and searched its primitive cell for a lower electronic or magnetic state. Its Fermi surface is in r²SCAN, PBEsol, LAK (the meta-GGA of Lebeda, Aschebrock and Kümmel), HSE06 and r²SCAN with spin–orbit coupling, all from that structure and any moments, with no further search. Spin–orbit coupling is left out unless it's named. The interpolated bands were cut into sheets at a row of energies, for a thermal mean at 295 K, and Chambers's formula was summed over the electrons' semiclassical orbits on them, without magnetic breakdown. Except in any section on phonons, the scattering isn't calculated. Every state is assumed to have either the same mean free path λ or the same relaxation time, whose size then cancels from the weak-field Hall coefficient. In r²SCAN with spin–orbit coupling the sheets are the program's coarser ones, since the run with the usual ones failed. The Hall tensors for assumed scattering in r²SCAN with spin–orbit coupling, at 295 K, and any bands' parts of them, come instead from further runs, in which our own code summed the weak-field limit of Chambers's formula over the sheets' triangles, with no orbits. Those sheets were cut at the usual accuracy, though in r²SCAN with spin–orbit coupling without the program's optional refinement.", "definitions": "The Hall tensor R is that of E = (R B) × J, and is negative for electrons. Its mean is a third of its trace. The Hall density is 1/|eR|, from that mean, and counts the carriers only for a single round pocket. ρλ is the resistivity times an equal path, and its mean is that of the mean conductivity. The Hall mobility is the size of the mean R over the mean resistivity, so in an anisotropic metal it mixes directions. It's left out where the anisotropy is extreme, or puts it above the mobility for every choice of axes. The ballistic conductance is per area of the named plane. x lies along a, y in the plane of a and b, and z at right angles to both.", "tests": "Our tests, as shares of a Hall tensor's largest component (or of 0.5e-10 m³/C, if that is more), for assumed scattering: in the main method, finer meshes and sheets moved about 4,000 metals' tensors at 0 K by a median 0.3%, about one in 100 by over 10%, and the worst by 56%. Our own sum over the triangles stands in for the orbits where the usual sheets failed, where ρλ differs over tenfold between directions, or where the tensors at 0 and 295 K lie very far apart. In PBEsol, VASP with BoltzTraP2 repeated 131 cells of up to 8 atoms within a median 2.5% for equal paths and 5% for equal times, though a tenth were over about 20% off, and the worst 73%. The finer settings moved the mean transverse magnetoresistance at 100 T nm by a median 0.3% of itself and up to 20%, where it's over 0.001%. HSE06's k-mesh is twice as coarse as the others', and neither it nor the phonons' meshes were tested.", "lab_check": "Our Hall coefficients missed their lab check, which was fixed beforehand for equal paths. In 15 nonmagnetic compounds at room temperature, two of them silicides and none an aluminide, the main method's differed from the measured ones by a median 59%, with one sign wrong, and 5 of 14 elements' signs were wrong too. For equal times the compounds' differed by 57%, with no sign wrong. With the phonons' own scattering they differed by 39%, with no sign wrong, in the 14 that gave a value. Most of the measurements are of films or were read off figures, and three doubtful ones were left out. Other studies of three of our worst misses, which we looked for only afterwards, differ from those used by up to tenfold and lie nearer to ours, so these figures may overstate our errors up to twofold.", "doubts": ["Some of these results are doubtful; see the notes after them."], "with_the_phonons'_scattering": "Its phonons weren't calculated, so its stability is unchecked too.", "Hall_coefficient_at_295_K_for_assumed_scattering_1e-10_m3_C": {"r²SCAN": {"equal_mean_free_paths": {"field along a": 2.29, "field along b": -0.387, "field along c": 1.38, "mean": 1.09}, "equal_relaxation_times": {"field along a": 3.82, "field along b": -1.52, "field along c": 0.221, "mean": 0.84}}, "PBEsol": {"equal_mean_free_paths": {"field along a": 2.36, "field along b": -0.185, "field along c": 1.66, "mean": 1.28}, "equal_relaxation_times": {"field along a": 3.85, "field along b": -1.66, "field along c": 0.417, "mean": 0.869}}, "LAK": {"equal_mean_free_paths": {"field along a": 2.31, "field along b": -1.02, "field along c": 1.33, "mean": 0.871}, "equal_relaxation_times": {"field along a": 3.91, "field along b": -1.6, "field along c": 0.182, "mean": 0.832}}, "HSE06": {"equal_mean_free_paths": {"field along a": 2.32, "field along b": 0.135, "field along c": 1.1, "mean": 1.19}, "equal_relaxation_times": {"field along a": 3.76, "field along b": -1.18, "field along c": 0.15, "mean": 0.909}}, "r²SCAN with spin–orbit coupling": {"equal_mean_free_paths": {"field along a": 3.31, "field along b": -0.705, "field along c": 0.328, "mean": 0.979}, "equal_relaxation_times": {"field along a": 3.91, "field along b": -3.48, "field along c": -0.295, "mean": 0.047}}}, "its_mean_for_equal_paths": {"sign": "All 5 methods with a value have it positive, though they share that assumption.", "range_across_methods_1e-10_m3_C": 0.409, "as_percent_of_their_mean_size": 38.0}, "from_that_mean": {"r²SCAN": {"sign": "as of holes", "Hall_density_1e22_per_cm3": 5.7, "Hall_density_per_atom": 1.21, "Hall_mobility_for_each_nm_of_path_cm2_V_s": 0.692}, "PBEsol": {"sign": "as of holes", "Hall_density_1e22_per_cm3": 4.88, "Hall_density_per_atom": 1.03, "Hall_mobility_for_each_nm_of_path_cm2_V_s": 0.802}, "LAK": {"sign": "as of holes", "Hall_density_1e22_per_cm3": 7.16, "Hall_density_per_atom": 1.52, "Hall_mobility_for_each_nm_of_path_cm2_V_s": 0.555}, "HSE06": {"sign": "as of holes", "Hall_density_1e22_per_cm3": 5.26, "Hall_density_per_atom": 1.11, "Hall_mobility_for_each_nm_of_path_cm2_V_s": 0.742}, "r²SCAN with spin–orbit coupling": {"sign": "as of holes", "Hall_density_1e22_per_cm3": 6.38, "Hall_density_per_atom": 1.35, "Hall_mobility_for_each_nm_of_path_cm2_V_s": 0.525}}, "by_band_in_r²SCAN_for_equal_paths": {"about": "The bands near the Fermi level, upwards in energy, but for those with next to no part. Two that a screw axis sticks together on a face of the zone count as one.", "bands": [{"percent_of_the_conductivity": 48.4, "part_of_the_mean_Hall_coefficient_1e-10_m3_C": 2.92}, {"percent_of_the_conductivity": 51.6, "part_of_the_mean_Hall_coefficient_1e-10_m3_C": -1.83}]}, "magnetoresistance": {"about": "The rise of the resistivity in a field, in % and to no finer than 0.001, for equal paths. It depends only on the field times the path. A mean is over fields and currents along x, y and z. These values have no lab check.", "transverse_mean": {"r²SCAN": {"100 T nm": 1.7, "1000 T nm": 39.0}, "PBEsol": {"100 T nm": 1.7, "1000 T nm": 39.0}, "LAK": {"100 T nm": 1.7, "1000 T nm": 38.0}, "HSE06": {"100 T nm": 1.7, "1000 T nm": 39.0}, "r²SCAN with spin–orbit coupling": {"100 T nm": 1.8, "1000 T nm": 45.0}}, "longitudinal_mean": {"r²SCAN": {"100 T nm": 0.68, "1000 T nm": 12.0}, "PBEsol": {"100 T nm": 0.66, "1000 T nm": 12.0}, "LAK": {"100 T nm": 0.69, "1000 T nm": 12.0}, "HSE06": {"100 T nm": 0.66, "1000 T nm": 12.0}, "r²SCAN with spin–orbit coupling": {"100 T nm": 0.4, "1000 T nm": 8.6}}, "in_r²SCAN_at_100_T_nm": {"field along x": {"current along x": 0.5, "current along y": 1.7, "current along z": 1.6}, "field along y": {"current along x": 1.6, "current along y": 0.78, "current along z": 1.8}, "field along z": {"current along x": 1.4, "current along y": 2.1, "current along z": 0.76}}}, "Fermi_surface": {"r²SCAN": {"rho_lambda_1e-16_ohm_m2": {"along a": 13.1, "along b": 19.3, "along c": 16.2, "mean": 15.8}, "mean_speed_1e5_m_s": 8.27, "ballistic_conductance_1e15_S_m2": {"(001)": 0.446, "(100)": 0.508, "(010)": 0.381, "(110)": 0.511, "(101)": 0.513, "(011)": 0.446, "(111)": 0.515}}, "PBEsol": {"rho_lambda_1e-16_ohm_m2": {"along a": 13.3, "along b": 19.7, "along c": 16.1, "mean": 16.0}, "mean_speed_1e5_m_s": 8.05, "ballistic_conductance_1e15_S_m2": {"(001)": 0.448, "(100)": 0.502, "(010)": 0.374, "(110)": 0.505, "(101)": 0.507, "(011)": 0.444, "(111)": 0.509}}, "LAK": {"rho_lambda_1e-16_ohm_m2": {"along a": 12.8, "along b": 19.0, "along c": 16.6, "mean": 15.7}, "mean_speed_1e5_m_s": 8.07, "ballistic_conductance_1e15_S_m2": {"(001)": 0.441, "(100)": 0.519, "(010)": 0.386, "(110)": 0.521, "(101)": 0.522, "(011)": 0.445, "(111)": 0.523}}, "HSE06": {"rho_lambda_1e-16_ohm_m2": {"along a": 13.3, "along b": 19.2, "along c": 16.5, "mean": 16.0}, "mean_speed_1e5_m_s": 9.18, "ballistic_conductance_1e15_S_m2": {"(001)": 0.438, "(100)": 0.503, "(010)": 0.379, "(110)": 0.506, "(101)": 0.508, "(011)": 0.442, "(111)": 0.51}}, "r²SCAN with spin–orbit coupling": {"rho_lambda_1e-16_ohm_m2": {"along a": 14.9, "along b": 22.2, "along c": 20.5, "mean": 18.7}, "mean_speed_1e5_m_s": 7.35, "ballistic_conductance_1e15_S_m2": {"(001)": 0.364, "(100)": 0.442, "(010)": 0.335, "(110)": 0.443, "(101)": 0.447, "(011)": 0.375, "(111)": 0.447}}}, "at_0_K": {"Hall_coefficient_1e-10_m3_C": {"r²SCAN": {"equal_mean_free_paths": {"field along a": 2.35, "field along b": -0.263, "field along c": 1.95, "mean": 1.34}, "equal_relaxation_times": {"field along a": 3.86, "field along b": -1.52, "field along c": 0.315, "mean": 0.885}}}, "largest_change_of_a_component_with_finer_meshes_and_sheets_in_r²SCAN": {"equal_mean_free_paths": {"1e-10_m3_C": 0.039, "percent_of_the_largest_component": 1.7}, "equal_relaxation_times": {"1e-10_m3_C": 0.014, "percent_of_the_largest_component": 0.4}}}, "copper_calculated_likewise": {"Hall_coefficient_at_295_K_1e-10_m3_C": {"with_the_phonons'_scattering": {"r²SCAN": -0.399, "PBEsol": -0.389, "RPBE": -0.477}, "equal_mean_free_paths": {"r²SCAN": -0.357, "PBEsol": -0.358, "LAK": -0.35, "HSE06": -0.375}, "equal_relaxation_times": {"r²SCAN": -0.452, "PBEsol": -0.453, "LAK": -0.444, "HSE06": -0.472}}, "transverse_magnetoresistance_at_100_T_nm_percent": {"r²SCAN": 0.027, "PBEsol": 0.027, "LAK": 0.027, "HSE06": 0.028}}, "structure_in_r²SCAN": {"conventional_cell": {"lengths_A": [3.2834, 11.444, 11.2651], "angles_deg": [90.0, 90.0, 90.0]}, "primitive_vectors_A": [[1.6417, -5.722, 0.0], [1.6417, 5.722, 0.0], [0.0, 0.0, 11.2651]], "fractional_sites": [["Au", 0.0, 0.0, 0.0], ["Au", 0.0, 0.0, 0.5], ["Au", 0.7767, 0.2233, 0.25], ["Au", 0.2233, 0.7767, 0.75], ["Pb", 0.5238, 0.4762, 0.25], ["Pb", 0.4762, 0.5238, 0.75], ["P", 0.7986, 0.2014, 0.0436], ["P", 0.2014, 0.7986, 0.5436], ["P", 0.7986, 0.2014, 0.4564], ["P", 0.2014, 0.7986, 0.9564]]}, "notes_on_the_results": {"doubts": ["In r²SCAN its bands' parts of the mean Hall coefficient for equal paths nearly cancel, so unequal scattering could change even its sign."]}, "run_times": ["r²SCAN relaxation of the crystal, with a search for lower electronic states, in our DFT code (10 atoms): 155 s on 32 vCPUs (AMD EPYC).", "r²SCAN Fermi sheets at 295 K, with their orbits in a magnetic field, in our DFT code (10 atoms): 291 s on 16 vCPUs (Intel Xeon).", "r²SCAN Fermi sheets at 0 K, with their orbits in a magnetic field, in our DFT code, 2 runs (10 atoms): 49 to 138 s each on 16 vCPUs (AMD EPYC, Intel Xeon).", "PBEsol Fermi sheets at 295 K, with their orbits in a magnetic field, in our DFT code (10 atoms): 246 s on 16 vCPUs (Intel Xeon).", "LAK Fermi sheets at 295 K, with their orbits in a magnetic field, in our DFT code (10 atoms): 372 s on 16 vCPUs (Intel Xeon).", "HSE06 Fermi sheets at 295 K, with their orbits in a magnetic field, in our DFT code (10 atoms): 371 s on 16 vCPUs (Intel Xeon).", "r²SCAN with spin–orbit coupling Fermi sheets at 295 K, with their orbits in a magnetic field, in our DFT code, in which at least one calculation stopped for want of memory: 1,488 s on 16 vCPUs (Intel Xeon).", "r²SCAN with spin–orbit coupling Fermi sheets at 295 K, with their orbits in a magnetic field, in our DFT code (10 atoms): 369 s on 16 vCPUs (Intel Xeon).", "r²SCAN with spin–orbit coupling Fermi sheets at 295 K, for the sum over their triangles, in our DFT code (10 atoms): 131 s on 16 vCPUs (AMD EPYC)."]}